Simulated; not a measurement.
{"formula": "YAgSe2", "space_group": "P2_12_12_1", "property": "point defect", "of": {"defect": "N on Se's site", "site": ["Se", "4a", 0.2349, 0.991, 0.5258]}, "method": {"name": "r²SCAN supercell at one k-point, searched from several starting structures in PBEsol, corrected for its size, and set against HSE06's band edges", "program": "VASP 6.6.1, with our DFT code for the band edges and the permittivity, and pydefect 0.10.1 for the correction", "known_error": "Twenty-four acceptors' levels were 0.26 eV from measured ones on average, and mostly too deep; formation energies were 0.5 eV off for Schottky and Frenkel pairs, nearly all in halides, and a like calculation of neutral oxygen vacancies was 0.8 eV off."}, "notes": ["N₂ is taken as no richer than at 1000 K and 1 bar, and all else is at 0 K.", "Only the nearest neighbours are listed, so longer bonds may be left out.", "The remaining notes are on the crystal's structure and ground state.", "A real form can lie above another if it is made at high pressure or temperature. DFT can also misrank two forms, as r²SCAN puts rutile above anatase, and hcp Co above bcc.", "r²SCAN puts Cu's and Ag's filled d levels too high, so such a compound's gap is typically 0.6 to 1.1 eV too narrow, and can close."], "caution": "Some of these results are doubtful; see the notes after them.", "structure": {"cell": {"a": 4.243, "b": 6.821, "c": 13.787}, "sites": [["Ag", "4a", 0.005, 0.2051, 0.3743], ["Y", "4a", 0.2302, 0.7055, 0.3725], ["Se", "4a", 0.2305, 0.5905, 0.7262], ["Se", "4a", 0.2349, 0.991, 0.5258]], "relaxed_in": "r²SCAN", "starting_structure": "a calculated one from the Materials Project"}, "values": {"host_band_gap_eV": 2.06, "stable_charges": [0, -1], "transition_levels": [{"charges": "0/-1", "above_valence_band_eV": 0.03, "below_conduction_band_eV": 2.03, "kind": "shallow acceptor"}], "formation_energy_with_fermi_level_at_valence_band_top_eV": {"0": 3.04, "-1": 3.07}, "formation_energy_with_fermi_level_in_mid_gap_eV": 2.04, "growth_for_these_energies": {"favours_the_defect": "most", "chemical_potentials_from_elements_at_0_K_eV": {"N": -1.03, "Se": -0.41}, "in_equilibrium_with": ["elemental Ag", "N₂ gas at 1000 K and 1 bar", "solid Y₂Se₃ from the Materials Project"]}}, "ground_state": {"method": "r²SCAN", "program": "our DFT code", "energy_above_hull_meV_per_atom": 10, "magnetic_order": "none"}, "notes_on_the_results": {"notes": ["Charges from +1 to −1 were calculated, in a supercell of 64 atoms whose images lie 10.9 Å apart. There, at one mean-value k-point, away from Γ, VASP relaxed ten defect structures with PBEsol, and then, with r²SCAN, the best at each charge that the defect held. A relaxation stops, often at its first step in the second functional, once it is predicted to gain under 4 meV more in the first or 8 meV in the second, and that gain is counted. One that runs out of steps may have up to 50 meV left. The size correction (after Kumagai and Oba) uses a static permittivity of 14.6 to 17.3 by axis. Of two sites it is on the one that is lowest at a charge of −1, by 0.57 eV in PBEsol. Its other charges were started only there, and on another site its levels may differ.", "Aligned by the mean electrostatic potential, HSE06's valence-band top lies 0.33 eV below r²SCAN's, and its conduction-band bottom 0.16 eV above r²SCAN's, whose gap is 1.57 eV with the supercell's settings. Unless it is said below, a deep level stays put while those edges move, so its depth changes by that edge's shift.", "The level (0/−1) is shallow: no deeper state of its hole was found by a search that began in PBEsol, and a hydrogen-like model with a calculated band mass of 0.57 free-electron masses binds it by roughly 0.03 eV.", "At a charge of −1, it has 1 Ag at 2.16 Å and 3 Y at 2.23 Å, where Se had 2 Ag at 2.73 Å and 3 Y at 2.86 to 2.89 Å (of which 1 Ag is now 3.73 Å away), and lies 0.7 Å off the site, and one Ag atom has moved 1.9 Å towards the defect's site.", "With the Fermi level at the valence-band top, the formation energy is 3.97 eV at a charge of +1. By these runs that charge is never stable, and in a larger cell the defect may not keep it.", "The remaining notes are on the crystal's structure and ground state.", "The crystal lies 10 meV per atom above another structure of this formula, one built by analogy with a form of YAgTe₂, in space group P-42_1m."]}, "run_times": {"this_property": ["Our DFT code, r²SCAN single point (16 atoms, 24 k-points): 18 s on 4 vCPUs (AMD EPYC).", "Our DFT code, HSE06 single point with band energies (16 atoms, 24 k-points, bands at 2 k-points): 3.4 min on 16 vCPUs (AMD EPYC).", "Our DFT code, r²SCAN single point with band energies (16 atoms, 64 k-points, bands at 4 k-points): 32 s on 4 vCPUs (AMD EPYC).", "Our DFT code, r²SCAN DFPT Γ-point phonons, permittivity and Born charges with their ground state (16 atoms, 48 k-points, further k-points of its own for the field's response): 3.0 min on 16 vCPUs (AMD EPYC).", "pydefect, finite-size charge corrections, 9 runs: 2 to 3 s each on 4 vCPUs (AMD EPYC), summing to 22 s.", "Its runs, timed or not, include those on the perfect crystal, and any on an element, but not those behind its hull of competing phases."]}}